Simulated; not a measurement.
{"material": "amorphous Si₄₆Se₅₄", "family": "selector and phase-change alloys", "design": {"base": "Se", "second": "Si", "second_percent": 46, "third": null, "third_percent": 0, "fourth": null, "fourth_percent": 0}, "nominal_atomic_percent": {"Se": 54.0, "Si": 46.0}, "method": "One cell of this glass, which learned potentials quenched from the melt and DFT then relaxed. One cell's values scatter about the glass's. The melts were cooled under a load, which was chosen to bring six trial glasses near their measured densities. So fast a quench leaves more disorder than a real glass has, and the composition may really crystallise or unmix. VASP then calculated the cells in r²SCAN+rVV10 at one k-point, without spin. A cell counts as relaxed if no force is over 0.15 eV/Å. A learned potential proposes how the ions follow a strain or a field, and directions in which it slides are pinned. That can leave one cell's modulus a fifth too high. The moduli are Voigt's averages, an upper bound. Neighbours are counted within 0.4 Å of the sum of their covalent radii but not across four-membered rings, and their means are over the atoms. The mean bond length averages each kind of bond's median. The formation energy is from the elements' crystals and molecules, whose runs had their own cutoff and k-meshes, with no correction. The electrons' responses are plain r²SCAN's. The spectrum is of independent electrons on a finer mesh, with the empty bands raised by HSE06's shift. Tauc's line is fitted where α is 100,000 to 400,000 per cm. The index is at 1550 nm, from that spectrum alone. The index leaves out the defects' absorption, below the Tauc gap or under 0.25 eV in r²SCAN. A nearly gapless cell's index can be a fifth from the others'.", "check_against_measurements": {"summary": "Against measurements on chalcogenide films and glasses, this method's mean error, and its root-mean-square error in a change, were: density 3% low and 4% (32 cases, and 1 with no value); Young's modulus 14% low and 20% (32 cases); index 7% high and 11% (18 cases); dielectric constant κ 4% high and 24% (8 cases, and 2 with no value); Tauc gap 22% low and 29% (27 cases). Over amorphous materials of all sorts, they were 1% high and 2% for 50 bond lengths, and 1% high and 13% for 53 coordination numbers. Between like materials the Tauc gap did no better than predicting no change. There were too few cases to judge dielectric constant κ. No formation energy or thermal conductivity was compared.", "properties": {"density": {"bar": "met", "least_change_taken_as_resolved": "10%"}, "Young's modulus": {"bar": "missed, with an error in a change of 20%, against a bar of 13% and 44% for predicting no change", "least_change_taken_as_resolved": "22%"}, "refractive index": {"bar": "missed, with an error in a change of 11%, against a bar of 3.5% and 22% for predicting no change", "least_change_taken_as_resolved": "13%"}, "mean bond length": {"bar": "missed, with an error in a change of 2.7% among films, against a bar of 2% and 22% for predicting no change", "least_change_taken_as_resolved": "4%"}, "mean coordination number": {"bar": "missed, with an error in a change of 13% (15% among films), against a bar of 10% and 69% for predicting no change", "least_change_taken_as_resolved": "17%"}}, "failed": {"Tauc gap, between like materials": "an error in a change of 29%, against a bar of 9% and 24% for predicting no change"}}, "atoms_in_the_cell": {"Se": 54, "Si": 46}, "density_g_per_cm3": 3.293, "youngs_modulus_gpa": 27.154, "mean_coordination": 2.92, "mean_bond_length_angstrom": 2.315, "formation_energy_ev_per_atom": -0.274, "static_dielectric_constant": 7.746, "refractive_index": 2.43, "tauc_gap_ev": 2.187, "bulk_modulus_gpa": 19.835, "shear_modulus_gpa": 10.675, "electronic_dielectric_constant": 5.977, "hse06_gap_between_levels_at_gamma_ev": 1.312, "failures": [], "structure_from_the_learned_potential": {"cubic_cell_side_angstrom": 14.074, "positions_angstrom": {"Se": [[4.754, 3.086, 0.33], [12.494, 8.409, 12.291], [5.493, 9.426, 7.267], [10.619, 11.551, 12.506], [12.125, 13.635, 10.021], [8.8, 0.645, 7.122], [5.732, 1.637, 6.138], [14.022, 10.409, 9.781], [11.999, 6.783, 4.65], [11.766, 8.209, 8.266], [10.131, 4.731, 2.196], [8.681, 7.521, 5.881], [8.535, 11.968, 9.48], [6.577, 4.265, 3.522], [10.008, 3.848, 5.705], [12.416, 1.495, 6.609], [0.322, 3.203, 9.275], [2.43, 2.253, 4.196], [10.593, 3.1, 9.424], [13.47, 3.813, 3.785], [1.8, 0.657, 11.536], [11.604, 2.233, 13.7], [0.94, 3.154, 0.216], [2.958, 10.179, 13.171], [7.796, 10.654, 4.611], [5.095, 13.365, 13.88], [3.142, 8.227, 9.394], [5.437, 8.018, 11.824], [5.87, 9.793, 1.035], [0.486, 6.0, 6.624], [8.597, 0.056, 13.772], [6.775, 1.072, 10.444], [13.864, 13.58, 0.384], [3.672, 6.723, 0.87], [7.615, 0.75, 3.121], [10.868, 5.237, 12.391], [1.606, 8.682, 4.546], [0.025, 9.794, 0.973], [8.677, 7.995, 2.144], [11.266, 11.896, 2.528], [7.48, 5.612, 13.847], [7.383, 5.151, 8.34], [11.192, 1.135, 3.199], [2.492, 0.452, 7.398], [0.203, 13.9, 4.522], [2.061, 11.33, 7.117], [5.562, 7.733, 3.971], [11.623, 11.729, 6.952], [3.861, 12.869, 4.163], [13.448, 6.15, 1.039], [0.956, 6.361, 11.977], [8.829, 8.392, 11.279], [4.106, 3.017, 9.782], [3.149, 5.318, 4.522]], "Si": [[6.836, 8.805, 5.535], [1.499, 0.943, 13.814], [0.677, 9.605, 6.458], [5.956, 2.076, 3.915], [11.959, 10.418, 8.818], [3.33, 0.164, 1.016], [10.437, 2.55, 1.566], [11.648, 8.974, 4.118], [10.439, 1.015, 10.398], [7.343, 4.879, 10.637], [4.003, 1.06, 3.1], [8.581, 0.172, 9.343], [5.316, 5.508, 7.31], [4.283, 11.352, 0.574], [12.02, 9.766, 1.97], [0.006, 8.43, 8.503], [3.488, 2.154, 6.254], [11.75, 2.668, 4.788], [2.029, 2.798, 10.749], [8.257, 1.787, 1.169], [1.943, 4.317, 12.522], [9.305, 8.955, 4.172], [11.713, 6.883, 13.802], [8.916, 6.177, 11.825], [0.523, 11.847, 1.823], [10.427, 9.311, 12.665], [1.973, 13.089, 5.711], [4.144, 7.553, 7.446], [7.779, 2.752, 11.664], [12.213, 5.44, 2.831], [13.285, 11.964, 3.728], [2.797, 12.246, 2.119], [10.697, 11.799, 10.237], [5.796, 5.823, 12.162], [2.437, 7.024, 5.833], [3.983, 5.016, 13.402], [12.818, 10.459, 5.484], [9.744, 1.6, 12.516], [1.513, 4.947, 8.376], [1.322, 6.831, 9.724], [4.448, 8.554, 13.799], [6.965, 3.216, 13.826], [10.388, 2.271, 7.304], [3.559, 3.991, 7.751], [5.382, 5.65, 4.917], [10.416, 8.527, 0.767]]}}, "structure_relaxed_by_dft": {"cubic_cell_side_angstrom": 14.098, "positions_angstrom": {"Se": [[4.517, 3.006, 0.202], [12.59, 8.553, 12.339], [5.61, 9.288, 7.378], [10.911, 11.708, 12.428], [12.172, 13.796, 9.873], [8.824, 0.823, 7.187], [5.643, 1.49, 6.143], [0.057, 10.469, 9.721], [12.086, 6.794, 4.587], [11.948, 8.183, 8.311], [10.047, 4.754, 2.298], [8.796, 7.454, 5.821], [8.621, 12.093, 9.483], [6.599, 4.114, 3.548], [10.089, 4.0, 5.782], [12.457, 1.605, 6.647], [0.349, 3.185, 9.259], [2.321, 2.228, 4.223], [10.677, 3.222, 9.51], [13.446, 3.762, 3.66], [1.719, 0.671, 11.582], [11.502, 2.361, 13.848], [0.861, 3.27, 0.134], [3.016, 10.113, 13.127], [7.818, 10.586, 4.654], [4.97, 13.38, 13.892], [3.532, 7.87, 9.72], [5.946, 8.109, 12.292], [5.615, 9.867, 1.396], [0.503, 5.913, 6.584], [8.709, 14.074, 13.805], [6.823, 1.151, 10.506], [13.801, 13.701, 0.393], [3.546, 6.71, 0.867], [7.439, 0.506, 3.051], [10.934, 5.363, 12.195], [1.746, 8.575, 4.56], [14.096, 9.87, 0.939], [8.624, 8.078, 1.98], [11.201, 11.872, 2.505], [7.367, 5.281, 0.145], [7.451, 5.169, 8.518], [11.006, 1.163, 3.325], [2.377, 0.412, 7.393], [0.054, 13.905, 4.543], [2.021, 11.317, 7.007], [5.61, 7.601, 4.064], [11.635, 11.64, 6.856], [3.764, 12.886, 4.131], [13.41, 6.252, 1.027], [0.824, 6.338, 11.861], [9.224, 8.753, 10.685], [4.117, 2.967, 9.813], [3.249, 5.209, 4.669]], "Si": [[6.914, 8.713, 5.593], [1.421, 1.047, 13.836], [0.69, 9.546, 6.361], [5.922, 1.962, 3.932], [12.048, 10.436, 8.794], [3.25, 0.259, 1.0], [10.259, 2.557, 1.657], [11.642, 8.933, 3.958], [10.505, 1.127, 10.44], [7.607, 5.079, 10.884], [3.908, 1.074, 3.119], [8.633, 0.285, 9.406], [5.436, 5.394, 7.408], [4.132, 11.373, 0.587], [11.932, 9.753, 1.794], [0.134, 8.48, 8.499], [3.421, 2.11, 6.273], [11.737, 2.731, 4.806], [2.029, 2.787, 10.764], [8.12, 1.65, 1.171], [1.937, 4.377, 12.471], [9.304, 8.899, 4.064], [11.725, 6.892, 13.665], [9.014, 6.719, 12.048], [0.428, 11.928, 1.784], [10.46, 9.469, 12.431], [1.872, 13.113, 5.671], [4.248, 7.435, 7.576], [7.784, 2.846, 11.809], [12.182, 5.427, 2.762], [13.241, 11.956, 3.682], [2.672, 12.373, 2.071], [10.807, 11.908, 10.175], [6.001, 5.842, 12.417], [2.506, 6.949, 5.938], [3.984, 5.07, 13.37], [12.828, 10.37, 5.377], [9.733, 1.652, 12.583], [1.549, 4.912, 8.354], [1.483, 6.82, 9.69], [4.487, 8.552, 13.969], [6.798, 3.094, 13.946], [10.446, 2.412, 7.382], [3.599, 3.934, 7.778], [5.497, 5.52, 5.02], [10.326, 8.523, 0.493]]}}, "run_times": ["melt and quench on a learned NEP in LAMMPS, and an anneal on PET-MAD-S 1.6, 6 runs (100 atoms): 704 to 784 s each on 4 vCPUs (Intel Xeon).", "r²SCAN+rVV10 relaxation in VASP, 6 runs (100 atoms): 498 to 1,082 s each on 16 vCPUs (AMD EPYC, Intel Xeon).", "r²SCAN response to a field in VASP, 4 runs (100 atoms): 1,258 to 2,238 s each on 16 vCPUs (AMD EPYC, Intel Xeon).", "r²SCAN+rVV10 force constants in VASP, 4 runs (100 atoms): 417 to 714 s each on 16 vCPUs (AMD EPYC, Intel Xeon).", "r²SCAN+rVV10 elastic constants in VASP, 6 runs (100 atoms): 905 to 1,421 s each on 16 vCPUs (AMD EPYC, Intel Xeon).", "HSE06 levels in VASP, 4 runs (100 atoms): 92 to 186 s each on 16 vCPUs (AMD EPYC, Intel Xeon).", "r²SCAN optical spectrum in VASP, 4 runs (100 atoms): 433 to 584 s each on 16 vCPUs (AMD EPYC, Intel Xeon)."]}